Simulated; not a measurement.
{"formula": "Ti2AuZn6", "space_group": "Cmmm", "property": "orbital make-up of the electronic states", "method": {"name": "r²SCAN, with Löwdin's projections of the states", "program": "our DFT code", "known_error": "In our tests on 61 crystals, our DFT code and VASP agreed within 0.05 eV on a centre and 1 point on a share nine times in ten, but another choice of orbitals often changes a share by 10 to 60% of itself, and typically moves a centre by 0.1 eV, or by 0.3 for an early metal's d and 0.7 for a metal's p."}, "notes": ["Our DFT code projects the states on free atoms' orbitals, made orthogonal by Löwdin's method, and our own script averages over energy, so counts and shares are approximate.", "A shell's centre is the mean energy of the middle 80% of its filled states, over all its element's atoms, and its marks are the means around their 10% and 90% points. Its count includes its share of the bonds, so a formally empty shell has one too.", "In our tests against measurement (in arXiv:1505.05245 and arXiv:2007.11150), r²SCAN put the d states of Zn and Cd 1.6 to 3.2 eV too high.", "Energies are from the Fermi level, and states are counted down to −12 eV, or −17 for Ti 3d and Zn 3d. A shell may have gaps between its marks, so its centre is a mean and needn't be a level. Weight in a distant band can pull a mark far out, and the centre too.", "Densities of states are of both spins, and are converged to about 5%, except beside narrow peaks and in dips. Those at the Fermi level are averaged over about 0.1 eV, so beside a steep edge they take in its tail.", "The rest of the states lies in shells that aren't named, such as most elements' outer s, or in no orbital, as between the atoms. Most metals' empty p shells aren't projected on, so their neighbours' counts and shares take in part of that weight.", "These states are calculated without spin–orbit coupling, which would split Au 5d."], "caution": "The crystal's structure or ground state is in some doubt; see the notes after the results.", "values": {"filled_shells": {"Ti 3d": {"electrons_per_atom": 3.2, "centre_eV": -1.21, "lower_mark_eV": -4.8, "upper_mark_eV": -0.2}, "Au 5d": {"electrons_per_atom": 9.7, "centre_eV": -5.38, "lower_mark_eV": -7.4, "upper_mark_eV": -3.9}, "Zn 3d": {"electrons_per_atom": 10.0, "centre_eV": -7.55, "lower_mark_eV": -8.1, "upper_mark_eV": -6.8}}, "states_at_the_fermi_level_per_eV_per_atom": 0.47, "mean_states_per_eV_per_atom_in_ranges_from_the_fermi_level": {"−1.5 to 0 eV": 0.58, "−0.3 to 0 eV": 0.65, "0 to 0.3 eV": 0.48, "0 to 1.5 eV": 0.59}, "shares_at_the_fermi_level_percent": {"Ti 3d": 69, "Au 5d": 2, "Zn 3d": 2, "the rest": 27}, "states_at_the_fermi_level_per_eV_per_atom_of_its_element": {"Ti 3d": 1.47, "Au 5d": 0.073, "Zn 3d": 0.011}}, "structure": {"cell": {"a": 6.52, "b": 10.686, "c": 3.959}, "sites": [["Ti", "4i", 0, 0.2875, 0], ["Au", "2c", 0.5, 0, 0.5], ["Zn", "4g", 0.2075, 0, 0], ["Zn", "8q", 0.1881, 0.1453, 0.5]], "relaxed_in": "r²SCAN", "starting_structure": "a calculated one from the Alexandria database"}, "ground_state": {"method": "r²SCAN", "program": "our DFT code", "energy_above_hull_meV_per_atom": 95, "magnetic_order": "antiferromagnetic", "kind_of_order_is_decided_in_this_method": false}, "notes_on_the_results": {"notes": ["Within 1.5 eV of the Fermi level the density of states, per eV and atom and averaged over about 0.1 eV, is highest (1.06) at +1.35 eV. Within 1.5 eV of the Fermi level it is lowest (0.30) at +0.75 eV.", "The remaining notes are on the crystal's structure and ground state.", "The magnetic order is undecided, since the lowest states are too close to rank with confidence. Only some starts reach its moments, and DFT often gives such a metal moments that the real one lacks, so this one's may not be real."]}, "run_times": {"this_property": ["Our DFT code, r²SCAN single point with density of states (18 atoms, 7×7×7 k-mesh, 13×13×13 k-mesh for the density of states, spin-polarised): 71 s on 16 vCPUs (AMD EPYC)."]}}